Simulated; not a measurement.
{"formula": "MgTi4(PO4)6", "space_group": "R-3", "property": "infrared spectrum", "method": {"name": "r²SCAN, from the harmonic vibrations at Γ and the Born charges", "program": "dft", "known_error": "In our tests of r²SCAN on 200 measured infrared and Raman lines of 41 crystals, half of the frequencies were within 1.6% and nine in ten within 7%, soft ones worst, but no intensity was compared with a measurement."}, "notes": ["By symmetry, the optical modes are 17Ag + 17Eg, seen in Raman spectra alone; and 17Au + 17Eu, seen in infrared spectra alone.", "Only a few kinds of bond are examined in naming a mode's motion, so it may also stretch others.", "The lines are at their harmonic, transverse frequencies. Stability away from Γ wasn't calculated. Intensities are areas, averaged over directions and for a mole of the formula as it's written. A relative one has the largest as 100, and is null where symmetry forbids the line. Brackets give the direction of the field that is absorbed. Only the main shares of the kinetic energy are given.", "The remaining notes are on the crystal's structure and ground state.", "In a wide-gap oxide of Ti, V, Nb, Ta, Mo or W, the gap in r²SCAN is typically 0 to 15% below the measured edge of absorption, by our tests."], "structure": {"cell": {"a": 8.577, "c": 20.561}, "sites": [["Mg", "3a", 0, 0, 0], ["Ti", "6c", 0, 0, 0.146], ["Ti", "6c", 0, 0, 0.3687], ["P", "18f", 0.008, 0.2925, 0.7461], ["O", "18f", 0.0124, 0.1922, 0.8081], ["O", "18f", 0.0091, 0.1904, 0.6865], ["O", "18f", 0.0218, 0.1964, 0.4191], ["O", "18f", 0.0276, 0.8433, 0.9241]], "relaxed_in": "r²SCAN", "starting_structure": "a calculated one from the Materials Project"}, "values": {"infrared_active_lines": 34, "strongest_line_cm-1": 941, "its_intensity_km_per_mol": 11068, "total_intensity_km_per_mol": 53343, "highest_polar_longitudinal_frequency_cm-1": 1289, "lines": [{"frequency_cm-1": 92, "symmetry": "Ag", "relative_intensity": null, "raman_active": true, "kinetic_energy": "O 100%", "motion": "turns PO₄ groups"}, {"frequency_cm-1": 93, "symmetry": "Eg", "relative_intensity": null, "raman_active": true, "kinetic_energy": "O 89%", "motion": "turns PO₄ groups"}, {"frequency_cm-1": 104, "symmetry": "Eu (⊥ c)", "relative_intensity": 0, "raman_active": false, "kinetic_energy": "O 86%"}, {"frequency_cm-1": 147, "symmetry": "Au (∥ c)", "relative_intensity": 0, "raman_active": false, "kinetic_energy": "O 91%", "motion": "turns PO₄ groups"}, {"frequency_cm-1": 150, "symmetry": "Eg", "relative_intensity": null, "raman_active": true, "kinetic_energy": "O 65%, P 17%, Ti 17%"}, {"frequency_cm-1": 152, "symmetry": "Ag", "relative_intensity": null, "raman_active": true, "kinetic_energy": "O 47%, Ti 32%, P 21%"}, {"frequency_cm-1": 166, "symmetry": "Au (∥ c)", "relative_intensity": 0, "raman_active": false, "kinetic_energy": "O 87%", "motion": "turns PO₄ groups"}, {"frequency_cm-1": 174, "symmetry": "Eu (⊥ c)", "relative_intensity": 1, "raman_active": false, "kinetic_energy": "Mg 37%, Ti 30%, O 19%"}, {"frequency_cm-1": 182, "symmetry": "Eg", "relative_intensity": null, "raman_active": true, "kinetic_energy": "O 56%, Ti 26%, P 18%"}, {"frequency_cm-1": 190, "symmetry": "Au (∥ c)", "relative_intensity": 0, "raman_active": false, "kinetic_energy": "O 76%, P 21%", "motion": "shifts PO₄ groups"}, {"frequency_cm-1": 198, "symmetry": "Eu (⊥ c)", "relative_intensity": 2, "raman_active": false, "kinetic_energy": "O 58%, Mg 24%, Ti 17%"}, {"frequency_cm-1": 201, "symmetry": "Ag", "relative_intensity": null, "raman_active": true, "kinetic_energy": "O 72%"}, {"frequency_cm-1": 208, "symmetry": "Ag", "relative_intensity": null, "raman_active": true, "kinetic_energy": "O 58%, Ti 22%, P 21%"}, {"frequency_cm-1": 214, "symmetry": "Eg", "relative_intensity": null, "raman_active": true, "kinetic_energy": "O 59%, Ti 24%, P 17%"}, {"frequency_cm-1": 233, "symmetry": "Eu (⊥ c)", "relative_intensity": 0, "raman_active": false, "kinetic_energy": "O 66%, Mg 21%"}, {"frequency_cm-1": 243, "symmetry": "Au (∥ c)", "relative_intensity": 4, "raman_active": false, "kinetic_energy": "O 61%"}, {"frequency_cm-1": 256, "symmetry": "Eg", "relative_intensity": null, "raman_active": true, "kinetic_energy": "O 82%"}, {"frequency_cm-1": 262, "symmetry": "Ag", "relative_intensity": null, "raman_active": true, "kinetic_energy": "O 72%, Ti 20%"}, {"frequency_cm-1": 262, "symmetry": "Eu (⊥ c)", "relative_intensity": 15, "raman_active": false, "kinetic_energy": "O 70%", "motion": "shifts PO₄ groups"}, {"frequency_cm-1": 272, "symmetry": "Eg", "relative_intensity": null, "raman_active": true, "kinetic_energy": "O 86%"}, {"frequency_cm-1": 278, "symmetry": "Au (∥ c)", "relative_intensity": 5, "raman_active": false, "kinetic_energy": "O 73%", "motion": "turns PO₄ groups"}, {"frequency_cm-1": 289, "symmetry": "Eu (⊥ c)", "relative_intensity": 5, "raman_active": false, "kinetic_energy": "O 79%, Ti 18%", "motion": "turns PO₄ groups"}, {"frequency_cm-1": 294, "symmetry": "Ag", "relative_intensity": null, "raman_active": true, "kinetic_energy": "O 57%, Ti 36%"}, {"frequency_cm-1": 314, "symmetry": "Ag", "relative_intensity": null, "raman_active": true, "kinetic_energy": "O 56%, Ti 41%"}, {"frequency_cm-1": 319, "symmetry": "Au (∥ c)", "relative_intensity": 7, "raman_active": false, "kinetic_energy": "O 39%, Ti 32%, Mg 26%"}, {"frequency_cm-1": 324, "symmetry": "Eu (⊥ c)", "relative_intensity": 39, "raman_active": false, "kinetic_energy": "O 62%, Ti 35%"}, {"frequency_cm-1": 347, "symmetry": "Au (∥ c)", "relative_intensity": 32, "raman_active": false, "kinetic_energy": "O 69%, Ti 19%"}, {"frequency_cm-1": 355, "symmetry": "Eg", "relative_intensity": null, "raman_active": true, "kinetic_energy": "O 65%, Ti 29%"}, {"frequency_cm-1": 361, "symmetry": "Eu (⊥ c)", "relative_intensity": 44, "raman_active": false, "kinetic_energy": "O 79%, Ti 17%"}, {"frequency_cm-1": 366, "symmetry": "Eg", "relative_intensity": null, "raman_active": true, "kinetic_energy": "O 66%, Ti 30%"}, {"frequency_cm-1": 371, "symmetry": "Eu (⊥ c)", "relative_intensity": 17, "raman_active": false, "kinetic_energy": "O 84%", "motion": "bends PO₄ groups"}, {"frequency_cm-1": 375, "symmetry": "Ag", "relative_intensity": null, "raman_active": true, "kinetic_energy": "O 81%, P 17%"}, {"frequency_cm-1": 396, "symmetry": "Au (∥ c)", "relative_intensity": 0, "raman_active": false, "kinetic_energy": "O 43%, Ti 27%, Mg 26%"}, {"frequency_cm-1": 435, "symmetry": "Eu (⊥ c)", "relative_intensity": 0, "raman_active": false, "kinetic_energy": "O 90%", "motion": "bends PO₄ groups"}, {"frequency_cm-1": 438, "symmetry": "Ag", "relative_intensity": null, "raman_active": true, "kinetic_energy": "O 90%", "motion": "bends PO₄ groups"}, {"frequency_cm-1": 440, "symmetry": "Au (∥ c)", "relative_intensity": 1, "raman_active": false, "kinetic_energy": "O 92%", "motion": "bends PO₄ groups"}, {"frequency_cm-1": 441, "symmetry": "Eg", "relative_intensity": null, "raman_active": true, "kinetic_energy": "O 79%, Ti 18%", "motion": "bends PO₄ groups"}, {"frequency_cm-1": 448, "symmetry": "Ag", "relative_intensity": null, "raman_active": true, "kinetic_energy": "O 97%", "motion": "bends PO₄ groups"}, {"frequency_cm-1": 453, "symmetry": "Eg", "relative_intensity": null, "raman_active": true, "kinetic_energy": "O 88%", "motion": "bends PO₄ groups"}, {"frequency_cm-1": 481, "symmetry": "Au (∥ c)", "relative_intensity": 0, "raman_active": false, "kinetic_energy": "O 59%, Ti 38%", "motion": "stretches Ti–O"}, {"frequency_cm-1": 535, "symmetry": "Eg", "relative_intensity": null, "raman_active": true, "kinetic_energy": "O 62%, P 37%", "motion": "bends PO₄ groups"}, {"frequency_cm-1": 537, "symmetry": "Eu (⊥ c)", "relative_intensity": 0, "raman_active": false, "kinetic_energy": "O 60%, P 37%", "motion": "bends PO₄ groups"}, {"frequency_cm-1": 555, "symmetry": "Ag", "relative_intensity": null, "raman_active": true, "kinetic_energy": "O 61%, P 38%", "motion": "bends PO₄ groups"}, {"frequency_cm-1": 559, "symmetry": "Au (∥ c)", "relative_intensity": 0, "raman_active": false, "kinetic_energy": "O 57%, P 34%", "motion": "bends PO₄ groups"}, {"frequency_cm-1": 578, "symmetry": "Au (∥ c)", "relative_intensity": 2, "raman_active": false, "kinetic_energy": "O 52%, P 40%", "motion": "bends PO₄ groups"}, {"frequency_cm-1": 590, "symmetry": "Eu (⊥ c)", "relative_intensity": 4, "raman_active": false, "kinetic_energy": "O 51%, P 35%", "motion": "bends PO₄ groups"}, {"frequency_cm-1": 598, "symmetry": "Eg", "relative_intensity": null, "raman_active": true, "kinetic_energy": "O 60%, P 27%", "motion": "bends PO₄ groups"}, {"frequency_cm-1": 602, "symmetry": "Ag", "relative_intensity": null, "raman_active": true, "kinetic_energy": "O 54%, P 29%, Ti 17%", "motion": "bends PO₄ groups"}, {"frequency_cm-1": 629, "symmetry": "Au (∥ c)", "relative_intensity": 9, "raman_active": false, "kinetic_energy": "O 56%, P 42%", "motion": "bends PO₄ groups"}, {"frequency_cm-1": 651, "symmetry": "Eg", "relative_intensity": null, "raman_active": true, "kinetic_energy": "O 60%, P 29%", "motion": "bends PO₄ groups"}, {"frequency_cm-1": 668, "symmetry": "Eu (⊥ c)", "relative_intensity": 0, "raman_active": false, "kinetic_energy": "O 63%, P 26%", "motion": "bends PO₄ groups"}, {"frequency_cm-1": 689, "symmetry": "Ag", "relative_intensity": null, "raman_active": true, "kinetic_energy": "O 66%, P 23%", "motion": "bends PO₄ groups"}, {"frequency_cm-1": 941, "symmetry": "Eu (⊥ c)", "relative_intensity": 100, "raman_active": false, "kinetic_energy": "O 65%, P 35%", "motion": "stretches P–O antisymmetrically"}, {"frequency_cm-1": 943, "symmetry": "Eg", "relative_intensity": null, "raman_active": true, "kinetic_energy": "O 65%, P 35%", "motion": "stretches P–O antisymmetrically"}, {"frequency_cm-1": 972, "symmetry": "Eg", "relative_intensity": null, "raman_active": true, "kinetic_energy": "O 62%, P 37%", "motion": "stretches P–O antisymmetrically"}, {"frequency_cm-1": 973, "symmetry": "Eu (⊥ c)", "relative_intensity": 27, "raman_active": false, "kinetic_energy": "O 65%, P 34%", "motion": "stretches P–O antisymmetrically"}, {"frequency_cm-1": 999, "symmetry": "Au (∥ c)", "relative_intensity": 49, "raman_active": false, "kinetic_energy": "O 68%, P 31%", "motion": "stretches P–O antisymmetrically"}, {"frequency_cm-1": 1009, "symmetry": "Ag", "relative_intensity": null, "raman_active": true, "kinetic_energy": "O 64%, P 35%", "motion": "stretches P–O antisymmetrically"}, {"frequency_cm-1": 1043, "symmetry": "Eu (⊥ c)", "relative_intensity": 58, "raman_active": false, "kinetic_energy": "O 76%, P 23%", "motion": "stretches P–O"}, {"frequency_cm-1": 1047, "symmetry": "Eg", "relative_intensity": null, "raman_active": true, "kinetic_energy": "O 73%, P 25%", "motion": "stretches P–O"}, {"frequency_cm-1": 1067, "symmetry": "Au (∥ c)", "relative_intensity": 11, "raman_active": false, "kinetic_energy": "O 92%", "motion": "stretches P–O"}, {"frequency_cm-1": 1068, "symmetry": "Ag", "relative_intensity": null, "raman_active": true, "kinetic_energy": "O 63%, P 36%", "motion": "stretches P–O antisymmetrically"}, {"frequency_cm-1": 1080, "symmetry": "Ag", "relative_intensity": null, "raman_active": true, "kinetic_energy": "O 93%", "motion": "stretches P–O"}, {"frequency_cm-1": 1090, "symmetry": "Eg", "relative_intensity": null, "raman_active": true, "kinetic_energy": "O 81%, P 18%", "motion": "stretches P–O"}, {"frequency_cm-1": 1090, "symmetry": "Eu (⊥ c)", "relative_intensity": 30, "raman_active": false, "kinetic_energy": "O 77%, P 22%", "motion": "stretches P–O"}, {"frequency_cm-1": 1162, "symmetry": "Au (∥ c)", "relative_intensity": 8, "raman_active": false, "kinetic_energy": "O 71%, P 29%", "motion": "stretches P–O antisymmetrically"}, {"frequency_cm-1": 1217, "symmetry": "Ag", "relative_intensity": null, "raman_active": true, "kinetic_energy": "O 69%, P 31%", "motion": "stretches P–O antisymmetrically"}, {"frequency_cm-1": 1264, "symmetry": "Au (∥ c)", "relative_intensity": 7, "raman_active": false, "kinetic_energy": "O 67%, P 33%", "motion": "stretches P–O antisymmetrically"}]}, "ground_state": {"method": "r²SCAN", "program": "dft", "energy_above_hull_meV_per_atom": 0, "magnetic_order": "none"}, "notes_on_the_results": {"notes": ["The Born charges, as means over directions and each element's atoms, are 2.35 for Mg, 5.76 for Ti, 4.66 for P and −2.22 for O. A line's dipole needn't follow from the mean Born charges, since their principal values run from 3.63 to 5.57 for P and from −4.76 to −0.96 for O."]}, "run_times": {"this_property": ["r²SCAN DFPT Γ-point phonons, permittivity and Born charges with their ground state (35 atoms, 3×3×3 k-mesh, further k-points of its own for the field's response): 67 s on 16 vCPUs (AMD EPYC)."]}}